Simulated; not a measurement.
{"formula": "Ca4Sb2O", "space_group": "I4/mmm", "property": "surface energy and band edges", "of": {"face": "(1 1 0)", "termination": "half a plane of Ca, with Ca2Sb2O at 1.65 Å beneath it as cut"}, "method": {"name": "r²SCAN+rVV10 on a slab, with HSE06 for the band edges that are marked so", "program": "dft", "known_error": "In our tests on ten faces, ionisation energies were on average 0.4 eV off in HSE06 and 0.8 in r²SCAN, and up to 1.1 and 1.7 too low (MgO), and seven faces' affinities 0.3 and 0.4 eV off on average, and up to 0.9 and 1.2; the surface energy is untested."}, "notes": ["The cut leaves half of one plane on each side, and a face that ends in a whole plane can have very different values.", "The cut breaks 15.0 Ca–Sb (3.25 to 3.33 Å) and 3.7 Ca–O (2.33 Å) bonds per nm², for the two new faces together.", "The slab is bare and stoichiometric. A learned potential (PET-OMat) chose its cut and starting positions, from which r²SCAN+rVV10 relaxed it, with its middle held. A reconstruction may have been missed.", "The remaining notes are on the crystal's structure and ground state.", "The gap in r²SCAN+rVV10 is typically 20 to 30% too narrow, by our tests.", "With spin–orbit coupling a gap in r²SCAN+rVV10 is usually too narrow, so it needn't be nearer the real one than the gap without."], "values": {"surface_energy_J_per_m2": 0.91, "ionisation_energy_eV": 2.66, "electron_affinity_eV": 1.44, "ionisation_energy_hse06_eV": 2.74, "electron_affinity_hse06_eV": 1.2, "gap_at_face_eV": 1.23, "tensile_surface_stress_averaged_over_directions_N_per_m": 0.6, "outer_atoms_move_out_from_slab_middle_A": {"Ca": -0.26}}, "structure": {"cell": {"a": 4.668, "c": 16.212}, "sites": [["Ca", "4c", 0, 0.5, 0], ["Ca", "4e", 0, 0, 0.1651], ["Sb", "4e", 0, 0, 0.3607], ["O", "2a", 0, 0, 0]], "relaxed_in": "r²SCAN+rVV10", "starting_structure": "a measured one from the Crystallography Open Database", "slab": {"atoms": 42, "thickness_A": 19.8, "surface_cell": {"a": 6.6, "b": 8.75, "gamma": 112.2}}}, "ground_state": {"method": "r²SCAN+rVV10", "program": "dft", "energy_above_hull_meV_per_atom": 0, "magnetic_order": "none"}, "notes_on_the_results": {"notes": ["The values leave out spin–orbit coupling, which takes the crystal's gap from 1.23 to 1.05 eV, and can move both band edges."]}, "run_times": {"this_property": ["The learned potential PET-OMat, first guess at the structure, which DFT may not use (7 atoms): 10 s on 4 vCPUs (AMD EPYC).", "The learned potential PET-OMat, screening and relaxations of candidate slabs, 3 runs (at most 128 atoms): from 44 s (1 face) to 3.2 min (14 faces) on 16 vCPUs (AMD EPYC), summing to 4.8 min.", "r²SCAN+rVV10 relaxation in a fixed cell (14 atoms, 16 k-points, cell with vacuum, 5 steps): 19 s on 4 vCPUs (AMD EPYC).", "r²SCAN+rVV10 relaxation in a fixed cell, 7 runs (cell with vacuum): from 14 s (21 atoms, 16 k-points, 4 steps) to 50 s (35 atoms, 8 k-points, 5 steps) on 16 vCPUs (AMD EPYC), summing to 3.8 min.", "r²SCAN+rVV10 single point, 9 runs: from 8 s (7 atoms, 75 k-points) to 35 s (28 atoms, 4 k-points, cell with vacuum) on 4 vCPUs (AMD EPYC), summing to 2.7 min.", "r²SCAN+rVV10 single point, 8 runs (cell with vacuum): from 13 s (42 atoms, 3 k-points) to 55 s (35 atoms, 15 k-points) on 16 vCPUs (AMD EPYC), summing to 4.3 min.", "r²SCAN+rVV10 single point with band energies, 4 runs (cell with vacuum): from 15 s (21 atoms, 25 k-points, bands at 17 k-points) to 1.9 min (70 atoms, 10 k-points, bands at 18 k-points) on 16 vCPUs (AMD EPYC), summing to 4.6 min.", "r²SCAN+rVV10 single point with band energies, 2 runs (7 atoms, bands at 1 k-point): 6 s (75 k-points) and 7 s (147 k-points) on 4 vCPUs (AMD EPYC).", "HSE06 single point with band energies (7 atoms, 147 k-points, bands at 2 k-points): 15 s on 16 vCPUs (AMD EPYC).", "HSE06 single point, 4 runs (cell with vacuum): from 37 s (14 atoms, 9 k-points) to 27 min (42 atoms, 3 k-points) on 16 vCPUs (AMD EPYC), summing to 41 min.", "Together these used 16 vCPU-hours.", "These runs were for 4 cuts of its faces together."]}}